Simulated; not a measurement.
{"formula": "Ca(OH)Cl", "space_group": "P6_3mc", "property": "surface energy and band edges", "of": {"face": "(1 0 -1 0)", "termination": "half a plane of O2H2, with CaCl at 1.11 Å beneath it as cut"}, "method": {"name": "r²SCAN on a slab, with HSE06 for the band edges that are marked so", "program": "dft", "known_error": "In our tests on ten faces, ionisation energies were on average 0.4 eV off in HSE06 and 0.8 in r²SCAN, and up to 1.1 and 1.7 too low (MgO), and seven faces' affinities 0.3 and 0.4 eV off on average, and up to 0.9 and 1.2; the surface energy is untested."}, "notes": ["The band edges are the crystal's own, and leave out the face's states in the gap.", "The cut leaves half of one plane on each side, and a face that ends in a whole plane can have very different values.", "The slab is bare and stoichiometric. A learned potential (PET-OMat) chose its cut and starting positions, from which r²SCAN relaxed it, with its middle held. A reconstruction may have been missed.", "The remaining notes are on the crystal's structure and ground state.", "The gap in r²SCAN is typically 20 to 30% too narrow, by our tests."], "caution": "Some of these results are doubtful; see the notes after them.", "structure": {"cell": {"a": 3.866, "c": 9.81}, "sites": [["Ca", "2b", "1/3", "2/3", 0], ["O", "2a", 0, 0, 0.0667], ["H", "2a", 0, 0, 0.1652], ["Cl", "2b", "1/3", "2/3", 0.3164]], "relaxed_in": "r²SCAN", "starting_structure": "a calculated one from the Materials Project", "slab": {"atoms": 48, "thickness_A": 20.1, "surface_cell": {"a": 3.87, "b": 9.81, "gamma": 90.0}}}, "values": {"surface_energy_J_per_m2": 0.46, "ionisation_energy_eV": 7.73, "electron_affinity_eV": 1.61, "ionisation_energy_hse06_eV": 8.37, "electron_affinity_hse06_eV": 1.48, "gap_at_face_eV": 5.34, "filled_surface_states_above_valence_top_eV": 0.78, "tensile_surface_stress_averaged_over_directions_N_per_m": 0.5, "outer_atoms_move_out_from_slab_middle_A": {"O": -0.18, "H": 0.22}}, "ground_state": {"method": "r²SCAN", "program": "dft", "energy_above_hull_meV_per_atom": 0, "magnetic_order": "none"}, "notes_on_the_results": {"notes": ["The gap is wider than any in our tests, so the band edges may be off by more than in those.", "The cut breaks 5.3 Ca–Cl (2.87 Å) and 5.3 Ca–O (2.33 Å) bonds per nm², besides 5.3 H–Cl (2.68 Å) contacts, for the two new faces together."]}, "run_times": {"this_property": ["The learned potential PET-OMat, first guess at the structure, which DFT may not use (8 atoms): 7 s on 4 vCPUs (AMD EPYC).", "The learned potential PET-OMat, screening and relaxations of candidate slabs, 5 runs (at most 128 atoms): from 70 s (1 face) to 13 min (13 faces) on 16 vCPUs (AMD EPYC), summing to 24 min.", "r²SCAN relaxation in a fixed cell, 4 runs (cell with vacuum): from 20 s (48 atoms, 6 k-points, 5 steps) to 54 s (48 atoms, 10 k-points, 6 steps) on 16 vCPUs (Intel Xeon), summing to 2.5 min.", "r²SCAN single point, 10 runs: from 11 s (8 atoms, 117 k-points) to 2.2 min (8 atoms, 1,680 k-points) on 4 vCPUs (Intel Xeon), summing to 8.1 min.", "r²SCAN single point, 14 runs: from 25 s (48 atoms, 9 k-points, cell with vacuum) to 9.0 min (88 atoms, 42 k-points, cell with vacuum) on 16 vCPUs, summing to 40 min.", "r²SCAN single point with band energies, 2 runs (cell with vacuum): 85 s (48 atoms, 18 k-points, bands at 21 k-points) and 93 s (72 atoms, 9 k-points, bands at 14 k-points) on 16 vCPUs (Intel Xeon).", "r²SCAN single point with band energies, 2 runs (8 atoms, bands at 1 k-point): 7 s (50 k-points) and 7 s (81 k-points) on 4 vCPUs (Intel Xeon).", "HSE06 single point with band energies (8 atoms, 50 k-points, bands at 1 k-point): 11 s on 16 vCPUs (Intel Xeon).", "HSE06 single point, 2 runs (cell with vacuum): 66 s (48 atoms, 4 k-points) and 72 s (32 atoms, 8 k-points) on 16 vCPUs (Intel Xeon).", "Together these used 20 vCPU-hours.", "These runs were for 7 cuts of its faces together."]}}